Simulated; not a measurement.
{"formula": "Hf7TiO16", "space_group": "P1", "property": "surface energy and band edges", "of": {"face": "(0 1 -1)", "terminations": ["2 O, with O at 0.32 Å and Hf at 0.78 Å beneath it as cut", "O, with O at 0.32 Å and 2 O at 0.44 Å beneath it as cut"]}, "method": {"name": "r²SCAN on a slab", "program": "dft"}, "notes": ["The cut breaks 15.6 Hf–O (2.07 to 2.33 Å) bonds per nm², for the two new faces together.", "The slab's two sides differ, so its energy and stress are their means, and any pair of numbers is in the order of the terminations.", "The slab is bare and stoichiometric. A learned potential (PET-OMat) chose its cut.", "The values leave out spin–orbit coupling.", "The remaining notes are on the crystal's structure and ground state.", "In a wide-gap oxide of Ti, V, Nb, Ta, Mo or W, the gap in r²SCAN is typically 0 to 15% below the measured edge of absorption, by our tests."], "caution": "Some of these results are doubtful; see the notes after them.", "structure": {"cell": {"a": 7.06, "b": 7.124, "c": 7.235, "alpha": 118.87, "beta": 119.17, "gamma": 90.49}, "sites": [["Hf", "1a", 0, 0, 0], ["Hf", "1a", 0.0075, 0.5163, 0.0634], ["Hf", "1a", 0.0269, 0.5351, 0.5632], ["Hf", "1a", 0.4781, 0.4805, 0.4979], ["Hf", "1a", 0.4913, 0.5043, 0.9958], ["Hf", "1a", 0.5164, 0.0303, 0.5565], ["Hf", "1a", 0.9709, 0.9864, 0.4948], ["Ti", "1a", 0.5167, 0.0335, 0.071], ["O", "1a", 0.0901, 0.3517, 0.2545], ["O", "1a", 0.1578, 0.5201, 0.8902], ["O", "1a", 0.1704, 0.915, 0.8098], ["O", "1a", 0.2937, 0.1664, 0.6597], ["O", "1a", 0.3516, 0.706, 0.3921], ["O", "1a", 0.3646, 0.1249, 0.3001], ["O", "1a", 0.3793, 0.6273, 0.7487], ["O", "1a", 0.4819, 0.3355, 0.1593], ["O", "1a", 0.5891, 0.8594, 0.2433], ["O", "1a", 0.6491, 0.0246, 0.9026], ["O", "1a", 0.6568, 0.4096, 0.7998], ["O", "1a", 0.8001, 0.6686, 0.6678], ["O", "1a", 0.8363, 0.2129, 0.3938], ["O", "1a", 0.8638, 0.6293, 0.3029], ["O", "1a", 0.8755, 0.1294, 0.7555], ["O", "1a", 0.9851, 0.8443, 0.1669]], "relaxed_in": "r²SCAN", "starting_structure": "an ordered model of a disordered alloy, made by putting other elements into a structure from the Materials Project or the Crystallography Open Database and relaxing it with the learned potential PET-OMat", "slab": {"atoms": 72, "thickness_A": 17.6, "surface_cell": {"a": 7.06, "b": 7.25, "gamma": 118.6}}}, "values": {"mean_surface_energy_J_per_m2": null, "ionisation_energy_eV": null, "electron_affinity_eV": null}, "ground_state": {"method": "r²SCAN", "program": "dft", "energy_above_hull_meV_per_atom": 38, "magnetic_order": "none"}, "notes_on_the_results": {"notes": ["As cut, the slab has an electric field inside, from a polar cut or from charge that passes between its sides, and it wasn't relaxed. Another termination of this face needn't have one. Such a field tilts a slab's levels, and makes its energy depend on its thickness. So its figures are unreliable, and none is given as a value."], "on_the_method": {"known_error": "None applies, since it gives no value."}}, "run_times": {"this_property": ["The learned potential PET-OMat, first guess at the structure, which DFT may not use (24 atoms): 14 s on 4 vCPUs (AMD EPYC).", "The learned potential PET-OMat, screening and relaxations of candidate slabs, 5 runs (at most 128 atoms): from 2.8 min to 6.6 min (both of those: 1 face) on 16 vCPUs, summing to 25 min.", "r²SCAN single point, 33 runs: from 23 s (96 atoms, 2 k-points, cell with vacuum) to 21 min (144 atoms, 40 k-points, cell with vacuum) on 16 vCPUs, summing to 2.6 h.", "r²SCAN single point, 7 runs: from 28 s (24 atoms, 45 k-points) to 4.4 min (96 atoms, 6 k-points, cell with vacuum) on 4 vCPUs, summing to 8.7 min.", "r²SCAN relaxation in a fixed cell (96 atoms, 6 k-points, cell with vacuum, 7 steps): 7 s on one H100 GPU.", "r²SCAN relaxation in a fixed cell (144 atoms, 6 k-points, cell with vacuum, 8 steps): 6.7 min on 16 vCPUs (Intel Xeon).", "r²SCAN single point with band energies (144 atoms, 6 k-points, bands at 17 k-points, cell with vacuum): 5.6 min on 16 vCPUs (AMD EPYC).", "r²SCAN single point with band energies (24 atoms, 3×3×3 k-mesh, bands at 1 k-point): 28 s on 4 vCPUs (AMD EPYC).", "HSE06 single point with band energies (24 atoms, 3×3×3 k-mesh, bands at 2 k-points): 59 s on 16 vCPUs (AMD EPYC).", "HSE06 single point (96 atoms, 2 k-points, cell with vacuum): 62 min on 16 vCPUs (AMD EPYC).", "Together these used 68 vCPU-hours and 7 s of an H100.", "These runs were for 12 cuts of its faces together."]}}